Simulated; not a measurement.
{"series": "Core levels after adsorption of the compounds SiX4 on hydroxylated monoclinic HfO₂(001), with 7.6 bridging OH per nm²", "what_changes": "the ligands", "about": "These values are gathered from the members' own records, and the series may have further members that aren't given here. A pair of members is compared in the methods that have both. The methods disagree on it if two put it in opposite orders, each by more than any stated margin, and it's otherwise too close to tell if one is within that margin. Signs are counted likewise. A percentage is null where the mean size is within the margin. Agreement between methods doesn't show that they're right.", "quantities": [{"quantity": "Si 2p3/2 binding energy from the clean face's vacuum level, in eV", "methods_and_checks": ["Plane-wave PAW DFT in VASP 6.6.1, as the difference of total energies with and without a core hole, corrected on a surface for the hole's periodic images. Each functional takes the same structure, which r²SCAN+rVV10 in our DFT code relaxed, mostly from a learned potential's proposal. Each element's binding energies are tied to one measured line, so the functionals' agreement on their size shows little, and it's their changes between members that test them. The runs have a frozen core, and on our test molecules r²SCAN's 2p shifts of Al, Si, P and S were on average 6 to 7% larger than all-electron PySCF's, by up to 0.6 eV, and some metals' were off by as large a share or more. A small shift whose initial- and final-state parts nearly cancel can be off by a larger one. A member with unlike atoms of an element gives the sort that its note names. Unless the quantity names an element, that atom can be of another element from one member to the next, as the one that binds comes first. Outside metals each face has its own zero, its vacuum level, so a change of binding energy between faces includes that of their potentials, and spectra wouldn't show it as it stands. Members can differ in their site and coverage, and their own records have the known errors."], "members": [{"member": "SiF4", "note": "2p3/2 of Si in SiF4, bonded to 4 F, and to O of the surface; its sort is unchecked against measurements", "r²SCAN": 108.75, "HSE06": 108.84, "PBEsol": 108.42}, {"member": "SiCl4", "note": "2p3/2 of Si in SiCl4, bonded to 4 Cl, and to O of the surface; its sort is unchecked against measurements", "r²SCAN": 108.61, "HSE06": 108.75, "PBEsol": 108.35}], "agreement": {"margin": 0.1, "all methods": {"on_each_member's_sign": {"agree": 2, "disagree": 0}, "on_each_pair's_order": {"agree": 0, "disagree": 0, "too_close_to_tell": 1}}, "HSE06 against r²SCAN": {"on_each_member's_sign": {"agree": 2, "disagree": 0}, "on_each_pair's_order": {"agree": 0, "disagree": 0, "too_close_to_tell": 1}, "mean_difference": 0.115, "mean_absolute_difference_as_percent_of_the_mean_size": 0.1, "mean_absolute_difference_in_changes_between_members_as_percent_of_their_mean_size": 35.7}, "PBEsol against r²SCAN": {"on_each_member's_sign": {"agree": 2, "disagree": 0}, "on_each_pair's_order": {"agree": 0, "disagree": 0, "too_close_to_tell": 1}, "mean_difference": -0.295, "mean_absolute_difference_as_percent_of_the_mean_size": 0.3, "mean_absolute_difference_in_changes_between_members_as_percent_of_their_mean_size": 50.0}}}, {"quantity": "shift of the named atom's line from the free molecule's, in eV", "methods_and_checks": ["Plane-wave PAW DFT in VASP 6.6.1, as the difference of total energies with and without a core hole, corrected on a surface for the hole's periodic images. Each functional takes the same structure, which r²SCAN+rVV10 in our DFT code relaxed, mostly from a learned potential's proposal. Each element's binding energies are tied to one measured line, so the functionals' agreement on their size shows little, and it's their changes between members that test them. The runs have a frozen core, and on our test molecules r²SCAN's 2p shifts of Al, Si, P and S were on average 6 to 7% larger than all-electron PySCF's, by up to 0.6 eV, and some metals' were off by as large a share or more. A small shift whose initial- and final-state parts nearly cancel can be off by a larger one. A member with unlike atoms of an element gives the sort that its note names. Unless the quantity names an element, that atom can be of another element from one member to the next, as the one that binds comes first. Outside metals each face has its own zero, its vacuum level, so a change of binding energy between faces includes that of their potentials, and spectra wouldn't show it as it stands. Members can differ in their site and coverage, and their own records have the known errors."], "members": [{"member": "SiF4", "note": "2p3/2 of Si in SiF4, bonded to 4 F, and to O of the surface; counted from free SiF4's Si bonded to 4 F; its sort is unchecked against measurements", "r²SCAN": -3.13, "HSE06": -3.13, "PBEsol": -3.17}, {"member": "SiCl4", "note": "2p3/2 of Si in SiCl4, bonded to 4 Cl, and to O of the surface; counted from free SiCl4's Si bonded to 4 Cl; its sort is unchecked against measurements", "r²SCAN": -1.59, "HSE06": -1.53, "PBEsol": -1.63}], "agreement": {"margin": 0.1, "all methods": {"on_each_member's_sign": {"agree": 2, "disagree": 0}, "on_each_pair's_order": {"agree": 1, "disagree": 0}}, "HSE06 against r²SCAN": {"on_each_member's_sign": {"agree": 2, "disagree": 0}, "on_each_pair's_order": {"agree": 1, "disagree": 0}, "mean_difference": 0.03, "mean_absolute_difference_as_percent_of_the_mean_size": 1.3, "mean_absolute_difference_in_changes_between_members_as_percent_of_their_mean_size": 3.9}, "PBEsol against r²SCAN": {"on_each_member's_sign": {"agree": 2, "disagree": 0}, "on_each_pair's_order": {"agree": 1, "disagree": 0}, "mean_difference": -0.04, "mean_absolute_difference_as_percent_of_the_mean_size": 1.7, "mean_absolute_difference_in_changes_between_members_as_percent_of_their_mean_size": 0.0}}}, {"quantity": "shift from the substrate's own line, of a surface atom that the species has changed, in eV", "methods_and_checks": ["Plane-wave PAW DFT in VASP 6.6.1, as the difference of total energies with and without a core hole, corrected on a surface for the hole's periodic images. Each functional takes the same structure, which r²SCAN+rVV10 in our DFT code relaxed, mostly from a learned potential's proposal. Each element's binding energies are tied to one measured line, so the functionals' agreement on their size shows little, and it's their changes between members that test them. The runs have a frozen core, and on our test molecules r²SCAN's 2p shifts of Al, Si, P and S were on average 6 to 7% larger than all-electron PySCF's, by up to 0.6 eV, and some metals' were off by as large a share or more. A small shift whose initial- and final-state parts nearly cancel can be off by a larger one. A member with unlike atoms of an element gives the sort that its note names. Unless the quantity names an element, that atom can be of another element from one member to the next, as the one that binds comes first. Outside metals each face has its own zero, its vacuum level, so a change of binding energy between faces includes that of their potentials, and spectra wouldn't show it as it stands. Members can differ in their site and coverage, and their own records have the known errors."], "members": [{"member": "SiF4", "note": "4f7/2 of surface Hf bonded to 6 O, and to F of the species; its sort is unchecked against measurements", "r²SCAN": 0.37, "HSE06": 0.39, "PBEsol": 0.35}, {"member": "SiCl4", "note": "4f7/2 of surface Hf bonded to 6 O, and to Cl of the species; the mean of 1 at 0.01 and 1 at 0.49 in r²SCAN; its sort is unchecked against measurements", "r²SCAN": 0.25, "HSE06": 0.27, "PBEsol": 0.23}], "agreement": {"margin": 0.1, "all methods": {"on_each_member's_sign": {"agree": 2, "disagree": 0}, "on_each_pair's_order": {"agree": 1, "disagree": 0}}, "HSE06 against r²SCAN": {"on_each_member's_sign": {"agree": 2, "disagree": 0}, "on_each_pair's_order": {"agree": 1, "disagree": 0}, "mean_difference": 0.02, "mean_absolute_difference_as_percent_of_the_mean_size": 6.5, "mean_absolute_difference_in_changes_between_members_as_percent_of_their_mean_size": 0.0}, "PBEsol against r²SCAN": {"on_each_member's_sign": {"agree": 2, "disagree": 0}, "on_each_pair's_order": {"agree": 1, "disagree": 0}, "mean_difference": -0.02, "mean_absolute_difference_as_percent_of_the_mean_size": 6.5, "mean_absolute_difference_in_changes_between_members_as_percent_of_their_mean_size": 0.0}}}]}